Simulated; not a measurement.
{"formula": "LaMnGe2", "space_group": "Cmcm", "property": "orbital make-up of the electronic states", "method": {"name": "r²SCAN, with Löwdin's projections of the states", "program": "our DFT code", "known_error": "In our tests on 61 crystals, our DFT code and VASP agreed within 0.05 eV on a centre and 1 point on a share nine times in ten, but another choice of orbitals often changes a share by 10 to 60% of itself, and typically moves a centre by 0.1 eV, or by 0.3 for an early metal's d and 0.7 for a metal's p."}, "notes": ["Our DFT code projects the states on free atoms' orbitals, made orthogonal by Löwdin's method, and our own script averages over energy, so counts and shares are approximate.", "A shell's centre is the mean energy of the middle 80% of its filled states, over all its element's atoms, and its marks are the means around their 10% and 90% points. Its count includes its share of the bonds, so a formally empty shell has one too.", "Energies are from the Fermi level, and states are counted down to −12 eV, or −17 for La 5d, Ge 4s and Ge 4p. A shell may have gaps between its marks, so its centre is a mean and needn't be a level. Weight in a distant band can pull a mark far out, and the centre too.", "Densities of states are of both spins, and are converged to about 5%, except beside narrow peaks and in dips. Those at the Fermi level are averaged over about 0.1 eV, so beside a steep edge they take in its tail.", "The rest of the states lies in shells that aren't named, such as most elements' outer s, or in no orbital, as between the atoms. Most metals' empty p shells aren't projected on, so their neighbours' counts and shares take in part of that weight.", "The d shell of La is wide enough to take in part of the neighbours' states, so its weight in the filled states and at the Fermi level can be too high.", "The f shell of La is empty in the free atom, so its count is mixed in from other states, and its weight in the filled states and at the Fermi level depends much on the projection.", "The remaining notes are on the crystal's structure and ground state.", "r²SCAN can give a metal moments that are too large, or that the real one lacks, and can choose the wrong order."], "structure": {"cell": {"a": 4.288, "b": 18.602, "c": 4.265}, "sites": [["La", "4c", 0, 0.0994, 0.25], ["Mn", "4c", 0, 0.751, 0.25], ["Ge", "4c", 0, 0.3246, 0.25], ["Ge", "4c", 0, 0.4647, 0.25]], "relaxed_in": "r²SCAN", "starting_structure": "a calculated one, made by putting other elements into a structure from the Materials Project or the Crystallography Open Database and relaxing it with the learned potential PET-OMat"}, "values": {"filled_shells": {"La 5d": {"electrons_per_atom": 2.2, "centre_eV": -2.59, "lower_mark_eV": -8.2, "upper_mark_eV": -0.5}, "La 4f": {"electrons_per_atom": 0.2, "centre_eV": -1.62, "lower_mark_eV": -5.4, "upper_mark_eV": -0.2}, "Mn 3d": {"electrons_per_atom": 5.6, "centre_eV": -3.25, "lower_mark_eV": -4.3, "upper_mark_eV": -1.2}, "Ge 4s": {"electrons_per_atom": 1.4, "centre_eV": -8.94, "lower_mark_eV": -11.0, "upper_mark_eV": -3.7}, "Ge 4p": {"electrons_per_atom": 3.0, "centre_eV": -3.11, "lower_mark_eV": -6.5, "upper_mark_eV": -1.1}}, "states_at_the_fermi_level_per_eV_per_atom": 0.37, "mean_states_per_eV_per_atom_in_ranges_from_the_fermi_level": {"−1.5 to 0 eV": 0.43, "−0.3 to 0 eV": 0.4, "0 to 0.3 eV": 0.41, "0 to 1.5 eV": 0.74}, "shares_at_the_fermi_level_percent": {"La 5d": 29, "Ge 4p": 25, "Mn 3d": 25, "Ge 4s": 9, "La 4f": 5, "the rest": 7}, "states_at_the_fermi_level_per_eV_per_atom_of_its_element": {"La 5d": 0.43, "La 4f": 0.077, "Mn 3d": 0.37, "Ge 4s": 0.065, "Ge 4p": 0.19}}, "ground_state": {"method": "r²SCAN", "program": "our DFT code", "energy_above_hull_meV_per_atom": 15, "magnetic_order": "antiferromagnetic"}, "notes_on_the_results": {"notes": ["Within 1.5 eV of the Fermi level the density of states, per eV and atom and averaged over about 0.1 eV, is highest (1.23) at +1.45 eV. Within 1.5 eV of the Fermi level it is lowest (0.34) at −0.80 eV."]}, "run_times": {"this_property": ["Our DFT code, r²SCAN single point with density of states (16 atoms, 192 k-points, 960-point k-mesh for the density of states, spin-polarised): 90 s on 16 vCPUs (AMD EPYC)."]}}